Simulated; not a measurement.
{"material": "amorphous Si₄₆N₄₀H₁₄ at 2.864 g/cm³", "nominal_atomic_percent": {"H": 14.0, "N": 40.0, "Si": 46.0}, "how_its_cells_were_made": "Learned potentials (NEPs) cooled 6 melts of about 110 atoms (starting temperature 3900 to 4000 K) at 8.5 to 35 K/ps, at the stated density. Of several coolings of each, the amorphous one of lowest energy was annealed by the learned potential PET-MAD. The amorphous ones were 6 from NEP89. VASP, in r²SCAN+rVV10 without spin, then relaxed each glass's atoms at 0 K. Springs hindered gas molecules from forming while it was hot. The density is an input. So fast a quench leaves far more dangling bonds than a real film has, and the composition may really crystallise or unmix.", "cell": "Number 1 of 6. One cell's values scatter about the glass's.", "atoms_in_the_cell": {"H": 16, "N": 44, "Si": 51}, "structure": {"method": "A learned potential's quench, last relaxed in r²SCAN+rVV10 by our DFT code.", "cubic_cell_side_angstrom": 10.618, "positions_angstrom": {"H": [[0.25, 9.9, 1.46], [3.44, 6.17, 9.38], [9.77, 6.43, 2.07], [8.27, 0.28, 4.09], [6.54, 4.29, 6.06], [5.47, 8.6, 7.34], [10.32, 4.19, 2.86], [0.45, 1.26, 0.97], [3.46, 8.19, 8.05], [0.29, 5.61, 3.11], [6.12, 1.95, 2.1], [3.7, 10.55, 0.34], [9.82, 0.77, 9.21], [1.63, 4.59, 4.77], [1.04, 2.05, 9.36], [7.79, 1.33, 1.14]], "N": [[4.46, 5.68, 0.85], [9.9, 2.96, 7.64], [4.08, 10.36, 6.11], [4.69, 2.32, 6.64], [6.97, 6.89, 1.3], [3.02, 2.04, 4.53], [9.71, 8.84, 9.99], [3.78, 10.25, 3.36], [8.84, 2.52, 3.83], [8.51, 7.1, 3.78], [5.73, 1.2, 4.4], [3.22, 1.33, 8.54], [4.67, 10.44, 0.59], [5.05, 8.06, 9.99], [0.84, 0.57, 7.22], [6.64, 9.29, 5.3], [5.59, 0.16, 8.49], [7.4, 1.36, 6.53], [4.21, 7.56, 5.29], [7.82, 4.59, 2.92], [2.63, 6.54, 3.16], [7.67, 2.04, 9.11], [5.25, 3.47, 9.44], [10.39, 5.73, 7.82], [1.86, 3.24, 6.71], [7.16, 9.7, 10.4], [9.57, 9.42, 5.75], [6.54, 3.75, 5.18], [4.04, 4.64, 5.3], [6.54, 10.06, 2.5], [8.04, 7.2, 6.51], [9.08, 4.84, 5.54], [0.87, 8.42, 7.61], [4.63, 8.07, 2.2], [5.68, 6.02, 3.62], [7.08, 4.64, 10.47], [1.22, 9.84, 4.74], [0.31, 6.8, 5.36], [5.29, 6.29, 7.56], [7.6, 7.14, 9.17], [2.49, 5.96, 7.08], [7.62, 4.67, 7.82], [7.96, 9.7, 7.9], [1.51, 10.16, 9.86]], "Si": [[3.66, 2.87, 9.27], [5.25, 4.41, 4.06], [10.2, 3.48, 0.32], [0.44, 2.17, 6.58], [1.63, 0.82, 8.73], [9.12, 3.5, 2.34], [6.85, 10.54, 4.12], [2.29, 4.38, 8.0], [0.72, 8.72, 9.36], [9.57, 9.26, 1.07], [4.1, 0.7, 4.63], [9.27, 4.51, 7.23], [4.89, 9.77, 2.15], [7.08, 6.35, 7.72], [7.21, 0.68, 8.02], [8.14, 3.91, 4.47], [4.05, 6.1, 6.29], [1.37, 6.89, 0.11], [4.28, 7.18, 8.74], [0.91, 6.77, 6.99], [2.81, 5.59, 1.46], [5.47, 4.28, 0.39], [1.64, 1.99, 3.39], [4.32, 7.13, 3.62], [3.33, 3.1, 5.83], [6.18, 2.09, 5.78], [5.03, 2.93, 2.15], [1.54, 3.64, 1.69], [0.55, 5.06, 9.27], [1.22, 5.86, 4.19], [1.51, 7.9, 2.38], [10.23, 1.69, 4.43], [9.39, 2.18, 9.15], [4.38, 0.79, 7.46], [5.08, 8.93, 5.99], [8.03, 8.97, 6.34], [5.31, 7.21, 0.88], [10.09, 9.98, 4.2], [1.64, 0.35, 0.9], [9.13, 6.57, 5.3], [6.92, 3.61, 9.07], [3.15, 2.27, 0.87], [9.77, 7.95, 2.86], [8.14, 8.79, 9.31], [7.85, 6.17, 10.58], [7.65, 10.48, 1.24], [5.53, 9.77, 9.9], [7.26, 6.23, 2.88], [9.98, 5.76, 0.71], [2.06, 10.06, 3.16], [0.57, 9.68, 6.39]]}}, "density": {"method": "It's an input.", "g_per_cm3": 2.86}, "pressure": {"method": "The static pressure at that density, in r²SCAN+rVV10 by our DFT code.", "known_error": "It was within 1.5 GPa of VASP's in 19 films. It depends on the quench, and isn't a prediction of a deposited film's stress.", "gpa": 3.1}, "thermal_conductivity": {"method": "Calculated by the harmonic theory of Allen and Feldman, in r²SCAN+rVV10 without spin, by our plane-wave PAW DFT code. That relaxed the cell's atoms again at its volume, to 0.003 eV/Å, and found its force constants by perturbation theory, at 500 eV and the k-point (¼, ¼, ¼). They were interpolated to 4×4×4 wavevectors. The long-ranged forces of the Born charges are left out in this cell, where the filled and empty levels at that k-point, which may be a defect's, lie within 0.5 eV, and the levels there are smeared by 0.05 eV. A mode's diffusivity sums its couplings to the others by the heat flux, and we gave that sum's delta function a Gaussian's standard deviation of 1.6 meV, which is four spacings of the lower half of the modes. The modes have Bose–Einstein statistics, and the structure is frozen at every temperature. Anharmonicity, the long free paths of sound waves, any electrons' heat and a film's interfaces are left out.", "known_error": "It failed its check, and can read far too low. For 17 films of silicon nitride, silicon and carbon at room temperature, it gave a median 0.7 of the measured value, and 0.4 to 1.0 for eight in ten. It told them apart no better than one constant does. Hydrogenated silicon came out at a third of the measured value, and a bulk diamond-like carbon at under a tenth. Three carbon films read 0.8 to 1.5 at room temperature, and 0.4 to 0.9 at 100 K.", "cautions": ["Some of these results are doubtful; see the notes after them."], "at_300_k_w_per_m_k": 1.12, "along_x_y_and_z_at_300_k_w_per_m_k": [1.13, 1.05, 1.17], "by_temperature_w_per_m_k": {"100 K": 0.461, "150 K": 0.713, "200 K": 0.896, "250 K": 1.03, "300 K": 1.12, "400 K": 1.24, "500 K": 1.31, "600 K": 1.35}, "notes_on_the_results": {"cautions": ["In this cell, halving or doubling the Gaussian changes the value at 100 K by 17%."]}}, "run_times": ["r²SCAN+rVV10 relaxation, perturbation theory and Allen–Feldman sums in our DFT code (111 atoms): 538 s on 16 vCPUs (AMD EPYC)."]}